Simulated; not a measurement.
{"formula": "Sr3Os2O10", "space_group": "C2/m", "property": "band gap", "method": {"name": "HSE06, without phonons or spin–orbit coupling, but for the values that name the coupling", "program": "dft", "known_error": "In our tests on 13 compounds of Ru, Rh or Os without moments, to which it gave under 2.3 eV, HSE06's gap was always wider than the measured one, by 0.35 eV on average."}, "notes": ["HSE06's band edges were sought on its k-mesh, at points where the ground state's bands lie at or near their edges, and where its own levels pointed to a narrower gap. So a place that symmetry doesn't fix is usually taken from those bands, and is only rough.", "The change that spin–orbit coupling makes to the gap is from HSE06 made self-consistent with it.", "Coordinates of k are in the reciprocal axes of the conventional cell."], "values": {"band_gap_eV": 1.36, "gap_type": "indirect", "valence_top_at": "zone-boundary point k = (0, 0, 0.5)", "conduction_bottom_at": "near k = (0, 0.87, 0)", "least_direct_gap_eV": 1.53, "least_direct_gap_at": "near k = (0.45, 0.37, 0.13)", "band_gap_with_spin_orbit_eV": 1.3, "least_direct_gap_with_spin_orbit_eV": 1.43}, "structure": {"cell": {"a": 8.076, "b": 7.977, "c": 7.11, "beta": 115.01}, "sites": [["Sr", "2a", 0, 0, 0], ["Sr", "4h", 0, 0.2592, 0.5], ["Os", "4i", 0.3545, 0, 0.812], ["O", "4i", 0.1054, 0, 0.7203], ["O", "4i", 0.3147, 0, 0.528], ["O", "4i", 0.3619, 0, 0.09], ["O", "8j", 0.1189, 0.2769, 0.1949]], "relaxed_in": "r²SCAN", "starting_structure": "a guess, made by putting other elements into another crystal's structure, and relaxing or resizing it with learned potentials"}, "ground_state": {"method": "r²SCAN", "program": "dft", "energy_above_hull_meV_per_atom": 0, "band_gap_eV": 0.57, "band_gap_with_spin_orbit_eV": 0.54, "magnetic_order": "none"}, "run_times": {"this_property": ["HSE06 single point with band energies, 2 runs (15 atoms): 9 s (18 k-points, bands at 3 k-points) and 54 s (100 k-points, bands at 8 k-points) on 16 vCPUs.", "HSE06+SOC single point with band energies (15 atoms, 18 k-points, bands at 3 k-points): 69 s on 16 vCPUs (AMD EPYC).", "Together these used 35 vCPU-minutes."]}}